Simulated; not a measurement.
{"title": "Infrared bands before and after a step. Br* + H* → HBr(g), at the two atoms of one dimer (Si–Br and Si–H) on Si(001)-2×1", "sort": "recombinative desorption", "process": "epitaxy on Si from the vapour, or its doping, pretreatment or contamination", "equation": "Br* + H* → HBr(g)", "surface": "Si(001)-2×1: rows of dimers, eight to a cell. It is clean but for the reacting site. The site is the two atoms of one dimer (Si and Si), of which the first bears Br and the second H. In the equation, * marks a group on the surface.", "series": [{"series": "recombinative desorption, as the reaction changes (crystal: Si; face: (001)-2×1; cover of the other sites: none; site: the two atoms of one dimer)", "what_changes": "the reaction", "here": "Br* + H* → HBr(g), at the two atoms of one dimer (Si–Br and Si–H)"}, {"series": "recombinative desorption, as the crystal changes (reaction: Br* + H* → HBr(g); face: (001)-2×1; cover of the other sites: none; site: the two atoms of one dimer)", "what_changes": "the crystal", "here": "Si, at the two atoms of one dimer (Si–Br and Si–H)"}, {"series": "recombinative desorption, as the face changes (reaction: Br* + H* → HBr(g); crystal: Si; cover of the other sites: none)", "what_changes": "the face", "here": "(001)-2×1, at the two atoms of one dimer (Si–Br and Si–H)"}, {"series": "recombinative desorption, as the cover of the other sites changes (reaction: Br* + H* → HBr(g); crystal: Si; face: (001)-2×1; at the two atoms of one dimer (Si–Br and Si–H))", "what_changes": "the cover of the other sites", "here": "none"}, {"series": "recombinative desorption, as the site changes (reaction: Br* + H* → HBr(g); crystal: Si; face: (001)-2×1; cover of the other sites: none)", "what_changes": "the site", "here": "at the two atoms of one dimer (Si–Br and Si–H)"}, {"series": "recombinative desorption, as the site's atoms change (reaction: Br* + H* → HBr(g); crystal: Si; face: (001)-2×1; cover of the other sites: none; site: the two atoms of one dimer)", "what_changes": "the site's atoms", "here": "at the two atoms of one dimer (Si–Br and Si–H)"}], "method": {"structures": "The slab has 7 atomic layers, and was built at the bulk's r²SCAN+rVV10 lattice constants. Its lowest two layers are held, as is the underside's ending of H. The top's reconstruction and cover were chosen, and weren't tested against others. A learned potential (or in a few steps a rule) proposed the step's product, and r²SCAN+rVV10 in our DFT code relaxed it and the surface before the step. Lower forms may exist. The periodic cell is 15.37 by 15.37 Å at 90°, with about 10 Å of vacuum along z. For this record each method relaxed all but the 64 held atoms again, in that same cell, by our quasi-Newton optimiser on VASP's forces, to 0.015 eV/Å unless a doubt says otherwise.", "dft": "Plane-wave PAW DFT in VASP 6.6.1, with a cutoff of 520 eV, the single k-point (0.25, 0.25), Gaussian smearing of 0.02 eV, a dipole correction, and no spin unless a note says so. A value is r²SCAN+rVV10's unless it names another method.", "vibrations": "Each method's force constants are from central differences of its forces, at ±0.03 Å, or ±0.015 Å for an H on C, N, O, F or another H. Only the atoms whose positions are listed move: the added and the reacting groups, some other groups whose bond to H the step stretches, shortens or turns, and some of the atoms that hold them. The others are held in place, and atoms that a translation of the slab relates share their constants.", "bands": "A band gathers nearby modes with one assignment, and gives their summed intensity and their mean wavenumber, weighted by the intensities of r²SCAN+rVV10's modes. Another method's modes, and those with every moving H replaced by D, are matched by overlap, and left out where that is poor. Modes under 300 cm⁻¹ aren't given, nor the slab's own, nor most that are dark because like groups move out of phase. A band's coupling is the kinetic energy that the held neighbours would have as free masses, as a share of its own. It's stated from 4%, where the band is less sure, and the band is left out from 8%, or from 30% for a ligand's own motion. Some that are given still lie among the slab's own phonons, and would mix with them.", "assignments": "Our code makes the assignments, by each bond's share of the potential energy and the bends' kinetic energies. Shares are rough for bends, and for bonds in a ring or a bridge, so a name with a share under half is unsure too. “On” lists a group's bonded neighbours, and a dash says nothing of a bond's order. A force constant is the Cartesian one between the bond's two atoms, along the bond, and not a valence one.", "intensities": "An intensity is the usual double-harmonic one, per mole of cells, for only the named directions of the field. The normal one is from the slope of the whole cell's dipole, so it includes the slab's screening, and is that for a field in the vacuum. That slope is found from the forces in fields of ±0.1 V/Å. The in-plane one sums both directions, from PBEsol's Born charges by perturbation theory, with no dipole correction. These are rough on so few k-points, and what their sum misses zero by is taken off the slab's own heavy atoms. ", "anharmonicity": "“With anharmonicity” is an estimate for stretches of H, which takes each bond as a Morse oscillator whose exponent is from DFT's forces at ±0.06 Å, with one exponent for all of a carbon's H. It's rough for hydrogen-bonded groups."}, "known_errors": ["Against 31 measured bands of groups on semiconductors, r²SCAN+rVV10's wavenumbers (with anharmonicity for stretches of H, and otherwise harmonic) are a median 0.6% off, or 12 cm⁻¹, with 12 too high. 30 are within 6%, and the worst is 7% off. Of 23 differences of 20 cm⁻¹ or more between like bands, 23 have the right sign, and their median error is 30%. That passed our marks, which were a median of 2.5%, nine in ten within 6%, four signs in five, and differences to 50%.", "Intensities weren't checked on surfaces. In 21 measured bands of 8 small gases, r²SCAN+rVV10's are a median 18% off, and lie between 0.7 and 1.6 times the measured ones, which are themselves unsure by 10 to 20%.", "On 10 structures, letting one more shell of atoms move moved the bands above 1200 cm⁻¹ by a median of under 0.1% (at most 0.9%), and moved or split the lower ones by a median 0.7% (at most 7.4%). The former's intensities of over 10 km/mol changed by a median of under 1% (at most 87%).", "On 10 structures, a cutoff of 800 eV with finer grids (or on a metal a finer k-mesh and semicore shells) moved the bands above 1200 cm⁻¹ by a median 0.4% (at most 0.9%), and moved or split the lower ones by a median 0.2% (at most 2.1%). The former's intensities of over 10 km/mol changed by a median 3% (at most 25%).", "Wavenumbers are unscaled, and are for this one structure at rest, with its periodic images moving in phase. Overtones, Fermi resonances, line widths, temperature, other conformers and sites, and coupling to groups that are held are all left out."], "before_the_step": {"moving_atoms": "Si₂HBr", "modes_given": "4 of 12", "bands": [{"assignment": "Si–H stretch of SiH on three Si", "at": "Si12", "modes": 1, "harmonic_per_cm": {"r²SCAN+rVV10": 2175, "rev-vdW-DF2": 2097, "PBEsol": 2108}, "with_anharmonicity_per_cm": 2095, "harmonic_with_D_per_cm": 1565, "normal_intensity_km_per_mol": {"r²SCAN+rVV10": 11, "rev-vdW-DF2": 11, "PBEsol": 8.5}, "in_plane_intensity_km_per_mol": {"PBEsol": 16}, "bond_Å": {"r²SCAN+rVV10": 1.489, "rev-vdW-DF2": 1.502, "PBEsol": 1.504}, "force_constant_eV_per_Å2": 16.4}, {"assignment": "bend of SiH on three Si", "at": "Si12", "modes": 2, "harmonic_per_cm": {"r²SCAN+rVV10": 619, "rev-vdW-DF2": 593, "PBEsol": 586}, "range_per_cm": [605, 621], "harmonic_with_D_per_cm": 457, "normal_intensity_km_per_mol": {"r²SCAN+rVV10": 0.0, "rev-vdW-DF2": 0.0, "PBEsol": 0.0}, "in_plane_intensity_km_per_mol": {"PBEsol": 790}}, {"assignment": "Si–Br stretch of Br on Si", "at": "Br146", "share_percent": 68, "mixed_with": "motion of the slab's own bonds (31%)", "modes": 1, "harmonic_per_cm": {"r²SCAN+rVV10": 435, "rev-vdW-DF2": 415, "PBEsol": 424}, "normal_intensity_km_per_mol": {"r²SCAN+rVV10": 16, "rev-vdW-DF2": 14, "PBEsol": 15}, "in_plane_intensity_km_per_mol": {"PBEsol": 41}, "bond_Å": {"r²SCAN+rVV10": 2.244, "rev-vdW-DF2": 2.269, "PBEsol": 2.251}, "force_constant_eV_per_Å2": 10.9}], "agreement": "rev-vdW-DF2's wavenumbers lie a mean 4.1% below r²SCAN+rVV10's, and it agrees on the order of 1 of 1 pair of bands 20 to 200 cm⁻¹ apart. PBEsol's wavenumbers lie a mean 3.6% below r²SCAN+rVV10's, and it agrees on the order of 1 of 1 pair of bands 20 to 200 cm⁻¹ apart.", "positions_Å": "Si11 8.34 7.69 13.68; Si12 10.75 7.69 13.75; H145 11.28 7.69 15.14; Br146 7.52 7.68 15.77"}, "difference_spectrum": {"about": "r²SCAN+rVV10's harmonic spectrum of the moving groups alone, after the step less before, for a field along the normal, with Gaussian lines 20 cm⁻¹ wide at half height. These are its largest peaks above 950 cm⁻¹ that come from the bands given, each as the km/mol of one line of the same height. A band that only shifts makes a loss beside a gain, though one of the two can be too low or too weak to be listed. Gases aren't included. Nor are any groups that were held, whose intensities can change by as much or more, as an adsorbate screens or turns them.", "peaks": [{"per_cm": 2175, "loss": 11, "mostly": "Si–H stretch of SiH on three Si"}]}, "notes": ["No bands were calculated after the step, where the reacting site has only bare atoms."], "run_times": ["r²SCAN+rVV10 relaxation in VASP, after a rough warm-up in PBEsol (146 atoms): 1,099 s on 32 vCPUs (AMD EPYC).", "r²SCAN+rVV10 force constants and dipole derivatives by finite differences in VASP, after a rough warm-up in PBEsol (146 atoms): 5,942 s on 32 vCPUs (AMD EPYC).", "r²SCAN+rVV10 forces in two fields along the normal in VASP, after a rough warm-up in PBEsol (146 atoms): 1,132 s on 32 vCPUs (Intel Xeon).", "rev-vdW-DF2 relaxation in VASP, after a rough warm-up in PBEsol (146 atoms): 1,152 s on 16 vCPUs (AMD EPYC).", "rev-vdW-DF2 force constants and dipole derivatives by finite differences in VASP, after a rough warm-up in PBEsol (146 atoms): 5,867 s on 16 vCPUs (AMD EPYC).", "rev-vdW-DF2 forces in two fields along the normal in VASP, after a rough warm-up in PBEsol (146 atoms): 1,031 s on 16 vCPUs (AMD EPYC).", "PBEsol relaxation in VASP, after a rough warm-up in PBEsol (146 atoms): 559 s on 16 vCPUs (Intel Xeon).", "PBEsol force constants and dipole derivatives by finite differences in VASP, after a rough warm-up in PBEsol (146 atoms): 4,415 s on 16 vCPUs (AMD EPYC).", "PBEsol Born charges by perturbation theory in VASP, after a rough warm-up in PBEsol (146 atoms): 2,223 s on 16 vCPUs (AMD EPYC).", "PBEsol forces in two fields along the normal in VASP, after a rough warm-up in PBEsol (146 atoms): 689 s on 16 vCPUs (AMD EPYC)."]}